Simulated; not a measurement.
{"formula": "Hf2Ru6C", "space_group": "Fm-3m", "property": "relaxed structure and formation energy", "method": {"name": "r²SCAN", "program": "dft", "known_error": "On alloys and other crystals with few anions or none in our tests, it missed measured formation enthalpies by 0.05 eV per atom and volumes by 1.5% on average. Its competing phases and elements may have used any of our builds. Put on one zero, their energies agreed within 0.13 meV per atom in nine of ten, but about one magnetic run in fifty ended in another state."}, "notes": ["A learned potential took the relaxation's first steps, and DFT finished it. No distortion of lower symmetry was looked for, except any that an order of spins or orbitals brings, so the crystal may be unstable against one.", "The values with spin–orbit coupling rest on a further run, with no atom moved. All the others leave it out.", "The hull is built from a list of measured and predicted phases of these elements, in the same method. Most of those were relaxed by a learned potential and then loosely by DFT, which in a few left the potential's cell as it was.", "In our tests the cohesive energies of 22 transition metals missed by 0.4 eV per atom on average, and a compound carries its elements' errors in proportion.", "The states at the Fermi level are averaged over about 0.1 eV.", "Our list of phases has no other structure of this formula, so none was compared."], "values": {"formation_energy_eV_per_atom": -0.367, "energy_above_hull_meV_per_atom": 66, "cohesive_energy_eV_per_atom": 6.82, "band_gap_eV": 0.0, "states_at_fermi_level_per_eV_per_atom": 0.71, "unenhanced_sommerfeld_coefficient_mJ_per_K2_per_mol_of_atoms": 1.68, "density_g_per_cm3": 12.82, "volume_Å3_per_atom": 14.04, "magnetic_order": "none", "formation_energy_with_spin_orbit_eV_per_atom": -0.368, "band_gap_with_spin_orbit_eV": 0.0, "states_at_fermi_level_with_spin_orbit_per_eV_per_atom": 0.74, "dimensions_of_bonding": 3, "is_polar": false, "nearest_neighbours_Å": {"Ru–C": 2.05, "Hf–Ru": 2.82}, "neighbours": {"Hf": "12 Ru at 2.82 Å [cuboctahedron]", "Ru": "1 C at 2.05 Å, 8 Ru (4 at 2.74 and 4 at 2.89 Å) and 4 Hf at 2.82 Å", "C": "6 Ru at 2.05 Å [CRu₆ octahedron]"}, "shortest_distances_of_other_pairs_Å": {"Hf–Hf": 3.98}, "lowest_mixture_of_other_formulas": [{"formula": "Ru", "share_of_atoms": 0.556}, {"formula": "HfC", "space_group": "Fm-3m", "share_of_atoms": 0.222, "formation_energy_eV_per_atom": -1.086, "structure_is_from": "the Materials Project"}, {"formula": "HfRu", "space_group": "Pm-3m", "share_of_atoms": 0.222, "formation_energy_eV_per_atom": -0.864, "structure_is_from": "the Materials Project"}], "energy_above_that_mixture_meV_per_atom": 66}, "structure": {"cell": {"a": 7.965}, "sites": [["Hf", "8c", 0.25, 0.25, 0.25], ["Ru", "24e", 0.257, 0, 0], ["C", "4a", 0, 0, 0]], "relaxed_in": "r²SCAN", "before_relaxation": {"source": "a calculated one, made by putting other elements into a structure from the Materials Project or the Crystallography Open Database and relaxing it with the learned potential PET-OMat", "space_group": "Fm-3m", "cell": {"a": 7.999}, "sites": [["Hf", "8c", 0.25, 0.25, 0.25], ["Ru", "24e", 0.2569, 0, 0], ["C", "4a", 0, 0, 0]]}}, "notes_on_the_results": {"notes": ["The formation energy is relative to hcp Hf, hcp Ru and graphite.", "No lower state came from starting with parallel or opposed spins."]}, "run_times": {"relaxation_and_ground_state": ["The learned potential PET-MAD, first guess at the structure, which DFT may not use (9 atoms): 13 s on 4 vCPUs (AMD EPYC).", "r²SCAN single point, 10 runs (9 atoms): from 5 s (7×7×7 k-mesh, light settings) to 21 s (7×7×7 k-mesh, spin-polarised, light settings) on 4 vCPUs (AMD EPYC), summing to 97 s.", "r²SCAN single point, 3 runs (18 atoms, spin-polarised, light settings): from 13 s to 18 s (both of those: 256 k-points) on 16 vCPUs (AMD EPYC), summing to 44 s.", "r²SCAN relaxation (9 atoms, 7×7×7 k-mesh, 5 steps): 12 s on 4 vCPUs (AMD EPYC).", "r²SCAN single point with band energies (9 atoms, 7×7×7 k-mesh, bands at 72 k-points): 15 s on 4 vCPUs (AMD EPYC).", "r²SCAN single point with density of states (9 atoms, 5×5×5 k-mesh, 10×10×10 k-mesh for the density of states): 9 s on 4 vCPUs (AMD EPYC).", "r²SCAN+SOC single point with density of states (9 atoms, 5×5×5 k-mesh, 10×10×10 k-mesh for the density of states): 10 s on 16 vCPUs (AMD EPYC).", "Together these used 24 vCPU-minutes."]}}